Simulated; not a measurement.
{"formula": "K3Ir(CN)6", "space_group": "Pbcn", "property": "refractive index and optical absorption", "method": {"name": "r²SCAN by independent particles, moved to HSE06's gap, without excitons, local fields, phonons or spin–orbit coupling", "program": "dft", "known_error": "In our tests on 54 crystals with direct gaps over 1.2 eV, it missed the refractive index measured below the gap by 3% on average, while Abbe numbers were about a quarter too high, and absorption near the edge was often only half the measured."}, "notes": ["If p, d or f levels of Ir form a band edge, spin–orbit coupling mixes them, which can brighten a weak or forbidden transition, though not one that parity forbids.", "If this gap lies between the filled and the empty d levels of Ir, excitations within that shell can absorb light far below it.", "The onsets share the error of HSE06's gap. In our tests on nine compounds of Pd, Pt or Ir without moments, none an oxide, fluoride or chloride, HSE06 missed the measured gap by 0.3 eV on average, either way.", "Coordinates of k are in the reciprocal axes of the conventional cell.", "The remaining notes are on the crystal's structure and ground state.", "The gap in r²SCAN is typically 20 to 30% too narrow, by our tests.", "With spin–orbit coupling a gap in r²SCAN is usually too narrow, so it needn't be nearer the real one than the gap without."], "caution": "Some of these results are doubtful; see the notes after them.", "values": {"refractive_index_at_long_wavelengths": 1.65, "electronic_permittivity": 2.72, "refractive_index_at_589_nm": 1.67, "refractive_index_at_589_nm_by_polarisation": {"along a": 1.66, "along b": 1.68, "along c": 1.67}, "birefringence_at_long_wavelengths": 0.012, "birefringence_at_589_nm": 0.012, "abbe_number": 43, "onset_of_direct_absorption_at_1_per_μm_eV": 7.03, "onset_above_band_gap_eV": 0.06, "onset_of_direct_absorption_at_10_per_μm_eV": 7.11, "direct_absorption_at_589_nm_per_μm": 0, "efficiency_of_an_ideal_solar_cell_0.5_μm_thick_by_direct_absorption_percent": 0.0}, "structure": {"cell": {"a": 10.546, "b": 8.427, "c": 13.593}, "sites": [["K", "4c", 0, 0.1281, 0.25], ["K", "8d", 0.2343, 0.1239, 0.5007], ["Ir", "4c", 0, 0.6241, 0.25], ["C", "8d", 0.0562, 0.2062, 0.8449], ["C", "8d", 0.0569, 0.4569, 0.3464], ["C", "8d", 0.172, 0.3757, 0.6867], ["N", "8d", 0.0883, 0.1055, 0.8978], ["N", "8d", 0.0901, 0.3601, 0.4017], ["N", "8d", 0.2297, 0.1252, 0.1477]], "relaxed_in": "r²SCAN", "starting_structure": "a measured one from the Crystallography Open Database"}, "ground_state": {"method": "r²SCAN", "program": "dft", "energy_above_hull_meV_per_atom": 0, "magnetic_order": "none"}, "notes_on_the_results": {"notes": ["Every transition is moved up by 1.07 eV, which makes the least direct gap 7.01 eV, as in HSE06. The band gap in HSE06 is 6.97 eV, and without phonons nothing is absorbed between the two.", "The transition across r²SCAN's least direct gap, at the zone-boundary point k = (0.5, 0.5, 0), is weak: its Kane energy 2|p|²/m is 0.36 eV, as a mean over polarisations (0.08 along a, 0.68 along b and 0.33 along c). Several states lie at each end, and the Kane energy is summed over those at one end. The first transition at that point whose mean Kane energy is 1 eV or more lies 0.11 eV higher. But absorption is strong just above that gap, so the transition across the least direct gap doesn't describe the edge.", "The polarisations' onsets lie close together: their spread, from where one reaches 1 per μm to where all do, is 0.04 eV.", "Up to 14 eV, the mean ε₂, smoothed by 0.1 eV, has 5 peaks, of which the lowest in energy and the most prominent are 4.8 at 7.5 eV, 8.1 at 9.0 eV, 4.3 at 9.6 eV and 2.8 at 12.6 eV.", "Spin–orbit coupling, which is left out, narrows the least direct gap by 0.28 eV, and may move the onsets by as much.", "The remaining notes are on the crystal's structure and ground state.", "The ground state's band edges weren't searched for again with spin–orbit coupling, so its gap with that may be too wide."]}, "run_times": {"this_property": ["HSE06 single point with band energies (64 atoms, 4 k-points, bands at 7 k-points): 51 s on 32 vCPUs (AMD EPYC).", "r²SCAN single point with independent-particle optics (64 atoms, 18 k-points, 468 bands, k·p interpolation between the k-points): 97 s on 16 vCPUs (AMD EPYC).", "r²SCAN single point with independent-particle optics (64 atoms, 18 k-points, 1 k-point for the optics, 173 empty bands): 53 s on 16 vCPUs (AMD EPYC).", "Together these used 67 vCPU-minutes."]}}